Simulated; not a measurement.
{"material": "SnP", "structure_type": "space group I4mm", "space_group": "I4mm (107)", "method": "Plane-wave PAW DFT, on a perfect, fully ordered crystal. r²SCAN, PBEsol and RPBE each relaxed it at 0 K within its space group, and searched its primitive cell for a lower electronic or magnetic state. Each keeps its own lattice. The main method is r²SCAN, whose lattice and moments any further method takes, with no such search. Spin–orbit coupling is left out unless it's named. Each film or square line is a flawless single crystal at 295 K, with the bulk's bands, and with walls that are assumed to scatter every electron diffusely. Grain boundaries, liners, surface states and confinement are left out, so the narrowest widths only show that model's limit. It's solved in the relaxation-time approximation, in which each state takes the transport time of the nearest patch of the Fermi surface in the bulk's full Boltzmann solution for scattering by phonons. A mean is over 192 evenly spread orientations, as for long grains in series.", "lab_check": "This model passed its lab check on elemental metals' films. With diffuse faces the main method differed from 16 measured rises in resistivity of thin single-crystal films, of 6 elemental metals and nearly all from one laboratory, by 39% on average (12 too low), where our limit for passing is 50%, and gave about half of the one magnet's. It differed from 12 less certain values by a factor of 1.5 on average. An earlier study of this model missed a stricter limit on more films. Lines are unchecked. No compound has a firm check.", "conventional_cell_by_method": {"r²SCAN": {"a_A": 3.8349, "c_A": 6.0861}, "PBEsol": {"a_A": 3.8212, "c_A": 5.9336}, "RPBE": {"a_A": 3.8905, "c_A": 6.2054}}, "primitive_cell_in_r²SCAN": {"vectors_A": [[-1.9175, 1.9175, 3.043], [1.9175, -1.9175, 3.043], [1.9175, 1.9175, -3.043]], "fractional_sites": [["Sn", 0.9998, 0.9998, 0.0], ["P", 0.4284, 0.4284, 0.0]]}, "largest_difference_from_a_fuller_solution_on_the_Cartesian_axes_at_5_to_20_nm_percent": {"r²SCAN": 4.6, "PBEsol": 0.2, "RPBE": 5.7, "r²SCAN with spin–orbit coupling": 4.6}, "widths_nm": [2, 3, 4, 5, 7, 10, 15, 20, 30, 50], "mean_resistivity_uohm_cm": {"r²SCAN": {"bulk": 21.0, "film": [97.6, 74.6, 62.4, 54.8, 45.7, 38.6, 32.7, 29.7, 26.6, 24.2], "line": [211.0, 147.0, 116.0, 96.6, 74.6, 58.1, 45.2, 38.7, 32.4, 27.5]}, "PBEsol": {"bulk": 13.0, "film": [59.4, 45.6, 38.3, 33.7, 28.2, 23.8, 20.2, 18.4, 16.5, 15.0], "line": [125.0, 88.3, 69.6, 58.3, 45.3, 35.5, 27.7, 23.9, 20.0, 17.0]}, "RPBE": {"bulk": 29.9, "film": [122.0, 94.2, 79.3, 70.0, 59.0, 50.4, 43.4, 39.8, 36.3, 33.5], "line": [254.0, 179.0, 141.0, 118.0, 92.4, 72.8, 57.7, 50.2, 42.8, 37.2]}, "r²SCAN with spin–orbit coupling": {"bulk": 21.2, "film": [97.9, 74.9, 62.7, 55.0, 45.9, 38.7, 32.9, 29.9, 26.8, 24.4], "line": [211.0, 148.0, 116.0, 96.8, 74.8, 58.2, 45.3, 38.9, 32.5, 27.6]}}, "least_and_most_of_the_orientations_tried_in_r²SCAN_uohm_cm": {"film": {"5 nm": [9.37, 182.0], "10 nm": [7.64, 116.0], "20 nm": [6.76, 81.4]}, "line": {"5 nm": [14.7, 297.0], "10 nm": [10.3, 170.0], "20 nm": [8.13, 107.0]}}, "by_top_face_in_r²SCAN_uohm_cm": {"(001), with the current along [100]": {"film": {"5 nm": 9.37, "10 nm": 7.64, "20 nm": 6.76}, "line": {"5 nm": 23.6, "10 nm": 14.7, "20 nm": 10.2}}, "(001), with the current at right angles to [100]": {"film": {"5 nm": 9.37, "10 nm": 7.64, "20 nm": 6.76}, "line": {"5 nm": 23.6, "10 nm": 14.7, "20 nm": 10.2}}, "(100), with the current along [010]": {"film": {"5 nm": 20.8, "10 nm": 13.4, "20 nm": 9.49}, "line": {"5 nm": 23.6, "10 nm": 14.7, "20 nm": 10.2}}, "(100), with the current at right angles to [010]": {"film": {"5 nm": 182.0, "10 nm": 116.0, "20 nm": 81.4}, "line": {"5 nm": 297.0, "10 nm": 170.0, "20 nm": 107.0}}, "(110), with the current along [1-11]": {"film": {"5 nm": 71.5, "10 nm": 54.5, "20 nm": 43.7}, "line": {"5 nm": 142.0, "10 nm": 85.4, "20 nm": 57.2}}, "(110), with the current at right angles to [1-11]": {"film": {"5 nm": 58.9, "10 nm": 45.0, "20 nm": 36.2}, "line": {"5 nm": 107.0, "10 nm": 66.7, "20 nm": 46.0}}, "(101), with the current along [010]": {"film": {"5 nm": 18.3, "10 nm": 12.1, "20 nm": 8.87}, "line": {"5 nm": 23.9, "10 nm": 15.0, "20 nm": 10.3}}, "(101), with the current at right angles to [010]": {"film": {"5 nm": 108.0, "10 nm": 73.6, "20 nm": 55.3}, "line": {"5 nm": 200.0, "10 nm": 117.0, "20 nm": 75.7}}, "(111), with the current along [1-10]": {"film": {"5 nm": 10.6, "10 nm": 8.43, "20 nm": 7.22}, "line": {"5 nm": 14.7, "10 nm": 10.3, "20 nm": 8.13}}, "(111), with the current at right angles to [1-10]": {"film": {"5 nm": 109.0, "10 nm": 79.0, "20 nm": 61.8}, "line": {"5 nm": 234.0, "10 nm": 135.0, "20 nm": 86.1}}}, "mean_resistivity_of_a_10_nm_line": {"range_across_methods_as_percent_of_their_mean": 67.0, "over_copper's_in_the_same_functional": {"r²SCAN": 7.15, "PBEsol": 4.42, "RPBE": 8.39, "r²SCAN with spin–orbit coupling": 7.17}}, "mean_resistivity_of_a_5_nm_line": {"range_across_methods_as_percent_of_their_mean": 65.0, "over_copper's_in_the_same_functional": {"r²SCAN": 6.66, "PBEsol": 4.06, "RPBE": 7.67, "r²SCAN with spin–orbit coupling": 6.67}}, "run_times": ["r²SCAN relaxation of the crystal, with a search for lower electronic states, in the DFT code (2 atoms): 264 s on 32 vCPUs (AMD EPYC 9755).", "PBEsol relaxation of the crystal, with a search for lower electronic states, in the DFT code (2 atoms): 148 s on 32 vCPUs (Intel Xeon).", "RPBE relaxation of the crystal, with a search for lower electronic states, in the DFT code (2 atoms): 66 s on 32 vCPUs (AMD EPYC).", "r²SCAN phonons and phonon-limited resistivity, in the DFT code (2 atoms): 855 s on 32 vCPUs (Intel Xeon).", "PBEsol phonons and phonon-limited resistivity, in the DFT code (2 atoms): 198 s on 32 vCPUs (AMD EPYC).", "RPBE phonons and phonon-limited resistivity, in the DFT code (2 atoms): 473 s on 32 vCPUs (Intel Xeon).", "r²SCAN with spin–orbit coupling phonons and phonon-limited resistivity, in the DFT code (2 atoms): 3,187 s on 32 vCPUs (AMD EPYC 9755)."]}